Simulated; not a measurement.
{"step": "CH2NH* → CH2* + NH*", "face": "NiSi(010)", "about": "Part of a network of reactions for the thermal atomic layer deposition of NiSi on itself. The slab was cut from the crystal at rev-vdW-DF2's lattice (a = 5.156, b = 3.364, c = 5.600 Å), and is 6.7 Å thick, with its lowest 40% of atoms held and Ni and Si outermost. In rev-vdW-DF2 its surface energy is 16% above that of the lowest face that was tried, (111), at chemical potentials midway between those of the film's equilibria with its two neighbouring solids. In rev-vdW-DF2's tests of this slab with Cl, CO and an adatom, a finer k-mesh than the energies' moved an energy of adsorption by up to 0.01 eV (0.9%), a wider cell (where the site was the same) by 0.05 eV (3.9%), and more held layers by 0.03 eV (2.3%), where the percentages are of those energies' mean size. Large adsorbates in the wide cell also shift the top atoms sideways, by up to 0.5 Å, which those tests don't cover. ", "method": "Plane-wave PAW DFT in our DFT code. rev-vdW-DF2 made the structures and vibrations, from starts that learned potentials proposed, and r²SCAN+rVV10, optB88-vdW and RPBE are single points on those structures. optB88-vdW is close kin to rev-vdW-DF2, so their agreement shows little, and RPBE has no dispersion, so it binds large fragments too weakly. A star marks what is adsorbed. Each fragment is alone in its cell on a clean face, where a film that grows is crowded and rough. Energies are electronic, with no zero-point energy unless they say so. The slab is Ni40Si40, with its lowest 32 atoms held, in a cell of 1.16 nm² by 22.5 Å, with a dipole correction. Its k-mesh is 2×2 shifted for structures and 3×3 shifted for energies, which are extrapolated from a Gaussian smearing of 0.2 eV. Each energy had a search for lower electronic states. rev-vdW-DF2's also tested for a magnet, and the other methods have spin only where it found one. Wavenumbers are with the slab held still, so by the reduced mass the stretch of a bond to one of its atoms is too low, by up to about half where that atom is much the lighter. Reactants and products are each at their lowest found, and apart, from runs that aren't among those timed here. Free molecules and solids were relaxed in rev-vdW-DF2 too, in cells and meshes of their own, and each method has one cutoff for them and the slab. Atoms count as bonded within 1.22 times the sum of their covalent radii plus 0.1 Å, and hollows of different stacking aren't told apart.", "search": "The learned potential PET-MAD began 18 scans and 40 guesses with the bonds half made, and refined the lowest, which it also tried at 24 other places. Another learned potential climbed from 32 copies of the lowest tops. DFT tried 3 of the lowest paths, and a lower one may exist. Moves between sites and conformers are taken to be faster than the step. One calculator jumped between all these structures, which is the likely cause of any warning on its trajectory's energy.", "known_errors": ["Against 15 barriers of small molecules on Ru, Rh, Ir and NiAl, derived from measurements (three are those of functionals that match molecular beams, one of them RPBE), the mean absolute error was 0.41 eV (46% of the mean size) in rev-vdW-DF2, 0.50 (55%) in r²SCAN+rVV10, 0.35 (39%) in optB88-vdW and 0.16 (18%) in RPBE. On average rev-vdW-DF2 put the 7 from the gas 0.56 eV (77%) too low, the 5 splittings on the surface 0.29 eV (31%) too low and the 3 recombinations 0.28 eV (22%) too high. In rev-vdW-DF2, 29 differences between them of over 0.2 eV (0.87 on average) were 58% off, and 86% had the right sign. So rev-vdW-DF2 missed our pass mark (0.2 eV and 25%, with differences under 50% off and 85% right in sign). RPBE met it. Trends between faces are barely tested. No measured case had a halogen, a precursor or a large ligand, or was on Mo or a silicide.", "A random 162 steps were searched again on PET-MAD alone, about three times as hard and from another seed. In rev-vdW-DF2 its top was over 0.1 eV lower (about 14% of a typical barrier) in 24, and that much higher in 11. Only 10 of the lower ones were converged saddles that lead to the products, and those were at most 0.5 eV lower.", "As a test of the program alone, VASP made r²SCAN+rVV10 single points on the same structures for 1099 steps of smaller fragments without spin. Its barriers differed from our DFT code's by a mean 0.004 eV (0.6% of their mean size), and by at most 0.03."], "outcome": "The top is a saddle that was converged on DFT's forces, with a negative curvature along its mode. DFT relaxations from its two sides gave the structures before and after it. Those could stop at 0.05 eV/Å, so either may be a shelf and no true minimum.", "top_above_the_reactants_eV": {"rev-vdW-DF2": 1.72, "r²SCAN+rVV10": 1.91, "optB88-vdW": 1.66, "RPBE": 1.72, "range": "0.25 eV, 14% of their mean size (0.25 eV without RPBE)"}, "top_above_the_free_molecule_eV": {"rev-vdW-DF2": -0.76, "r²SCAN+rVV10": -0.96, "optB88-vdW": -0.77, "RPBE": 0.01, "range": "0.97 eV, 155% of their mean size (0.20 eV without RPBE)", "signs": "too near zero to tell"}, "reaction_energy_eV": {"rev-vdW-DF2": -0.53, "r²SCAN+rVV10": -0.61, "optB88-vdW": -0.58, "RPBE": -0.52, "range": "0.09 eV, 16% of their mean size (0.08 eV without RPBE)", "signs": "agree"}, "rates": {"about": "By transition-state theory, at kT/h over the highest in free energy of the top and the two sides, with no tunnelling, diffusion or count of equivalent paths. Where two fragments meet, a constant is per site, and is to be multiplied by both coverages. The adsorbate's atoms vibrate harmonically on a rigid slab, with imaginary modes and those under 50 cm⁻¹ raised to that, which understates the entropy of what is loosely bound.", "°C": [200, 300, 400], "forward": {"rev-vdW-DF2_zero_point_change_to_the_top_eV": -0.14, "rev-vdW-DF2_prefactor_over_the_top_at_300_°C_per_s": "1.9e+13", "log10_rate_constant_per_s": {"rev-vdW-DF2": [-3.7, -0.6, 1.5], "r²SCAN+rVV10": [-5.7, -2.3, 0.1], "optB88-vdW": [-3.0, -0.1, 2.0], "RPBE": [-3.7, -0.6, 1.6], "range": [2.7, 2.2, 1.9], "range_without_RPBE": [2.7, 2.2, 1.9]}}, "backward": {"rev-vdW-DF2_zero_point_change_to_the_top_eV": -0.05, "rev-vdW-DF2_prefactor_over_the_top_at_300_°C_per_s": "1.4e+13", "log10_rate_constant_per_s": {"rev-vdW-DF2": [-10.4, -6.2, -3.3], "r²SCAN+rVV10": [-13.3, -8.6, -5.3], "optB88-vdW": [-10.3, -6.2, -3.2], "RPBE": [-10.3, -6.2, -3.3], "range": [3.0, 2.4, 2.1], "range_without_RPBE": [3.0, 2.4, 2.1]}}, "from_the_gas": {"about": "Of an ideal gas that is trapped at every collision, and then either leaves or takes this step, on 15 sites a nm².", "collisions_per_site_and_s_at_10_Pa": [15000.0, 14000.0, 13000.0], "log10_chance_per_collision": {"rev-vdW-DF2": [0.0, 0.0, 0.0], "r²SCAN+rVV10": [0.0, 0.0, 0.0], "optB88-vdW": [0.0, 0.0, 0.0], "RPBE": [-4.4, -4.3, -4.2], "range": [4.4, 4.3, 4.2], "range_without_RPBE": [0.0, 0.0, 0.0]}}}, "in_rev-vdW-DF2": {"apart": {"CH2NH*": "C to 1 Si; N to 1 Ni and 1 Si", "CH2*": "C to 2 Si", "NH*": "N to 1 Ni and 2 Si"}, "along_the_path": {"before": {"eV_against_the_top_on_the_structures_mesh": -1.72, "parting_C1–N4_Å": 1.47, "bonded": "C to 1 Si; N to 1 Ni and 1 Si"}, "top": {"eV_against_the_top_on_the_structures_mesh": 0.0, "parting_C1–N4_Å": 2.29, "bonded": "C to 1 Si; N to 1 Ni and 1 Si"}, "after": {"eV_against_the_top_on_the_structures_mesh": -2.0, "parting_C1–N4_Å": 2.89, "bonded": "C to 2 Si; N to 1 Ni and 2 Si"}}, "at_the_top": {"bonds_to_the_slab_Å": {"C1–Si(s)": [1.85], "N4–Si(s)": [1.8], "N4–Ni(s)": [2.08]}, "own_bonds_Å": {"C1–H2": 1.09, "C1–H3": 1.1, "N4–H5": 1.03}, "bader_charge_e": -1.68, "bader_charges_e": {"C1": -0.77, "H2": 0.06, "H3": 0.04, "N4": -1.38, "H5": 0.37}, "work_function_eV": {"clean": 5.01, "with_it": 4.61}, "d_band_centre_of_the_bonded_atoms_when_clean_eV": -1.77, "largest_move_of_a_slab_atom_Å": 0.22, "wavenumbers_cm-1": "457i 151 190 325 517 572 581 652 710 827 929 1322 2973 3076 3356", "structure_Å": "C1 0.00 0.00 1.62; H2 0.72 -0.26 2.41; H3 -1.01 0.20 1.99; N4 0.08 -2.21 1.02; H5 -0.10 -2.55 1.97; Si(s) 0.65 0.78 0.08; Si(s) -1.31 -1.76 -0.03; Ni(s) 1.86 -2.57 0.01"}}, "notes": ["No barrier was sought between the gas and its adsorbed state."], "run_times": ["a search for a fragment's poses with the learned potential PET-MAD (85 atoms): 200 s on 16 vCPUs (AMD EPYC).", "a search for a step's saddles with the learned potential PET-MAD (85 atoms): 710 s on 16 vCPUs (AMD EPYC).", "rev-vdW-DF2 search for a saddle and its ends in our DFT code, with the learned potential PET-MAD choosing the steps (85 atoms): 752 s on 16 vCPUs (Intel Xeon).", "rev-vdW-DF2 relaxation of a slab in our DFT code (80 atoms): 40 s on 16 vCPUs (Intel Xeon).", "rev-vdW-DF2 single point on a slab in our DFT code, with a search for lower electronic states, 3 runs (80 to 85 atoms): 25 to 327 s each on 16 vCPUs (AMD EPYC, Intel Xeon).", "r²SCAN+rVV10 single point on a slab in our DFT code, with a search for lower electronic states, 2 runs (80 to 85 atoms): 120 to 243 s each on 16 vCPUs (AMD EPYC, Intel Xeon).", "optB88-vdW single point on a slab in our DFT code, with a search for lower electronic states, 2 runs (80 to 85 atoms): 48 to 148 s each on 16 vCPUs (Intel Xeon).", "RPBE single point on a slab in our DFT code, with a search for lower electronic states, 2 runs (80 to 85 atoms): 28 to 52 s each on 16 vCPUs (AMD EPYC).", "searches for saddles and their ends with a learned potential, and not DFT (85 atoms): 23 s on one shared H100.", "rev-vdW-DF2 force constants of an adsorbate by finite differences in our DFT code (85 atoms): 386 s on 16 vCPUs (AMD EPYC)."]}